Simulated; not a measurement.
{"formula": "Sr2InTaO6", "space_group": "C2/m", "property": "infrared spectrum", "method": {"name": "r²SCAN, from the harmonic vibrations at Γ and the Born charges", "program": "dft", "known_error": "In our tests of r²SCAN on 200 measured infrared and Raman lines of 41 crystals, half of the frequencies were within 1.6% and nine in ten within 7%, soft ones worst, but no intensity was compared with a measurement."}, "notes": ["By symmetry, the optical modes are 7Ag + 5Bg, seen in Raman spectra alone; and 6Au + 9Bu, seen in infrared spectra alone.", "The lines are at their harmonic, transverse frequencies. Stability away from Γ wasn't calculated. Intensities are areas, averaged over directions and for a mole of the formula as it's written. A relative one has the largest as 100, and is null where symmetry forbids the line. Brackets give the direction of the field that is absorbed. Only the main shares of the kinetic energy are given. A line with no motion named may still stretch bonds.", "The values leave out spin–orbit coupling.", "The remaining notes are on the crystal's structure and ground state.", "In a wide-gap oxide of Ti, V, Nb, Ta, Mo or W, the gap in r²SCAN is typically 0 to 15% below the measured edge of absorption, by our tests."], "caution": "Some of these results are doubtful; see the notes after them.", "structure": {"cell": {"a": 9.923, "b": 5.746, "c": 5.785, "beta": 125.39}, "sites": [["Sr", "4i", 0.2495, 0, 0.7412], ["In", "2a", 0, 0, 0], ["Ta", "2d", 0, 0.5, 0.5], ["O", "4i", 0.261, 0, 0.1848], ["O", "8j", 0.0415, 0.2585, 0.3029]], "relaxed_in": "r²SCAN", "starting_structure": "a calculated one from the Materials Project"}, "values": {"infrared_active_lines": 15, "strongest_line_cm-1": 581, "its_intensity_km_per_mol": 1352, "total_intensity_km_per_mol": 9979, "highest_polar_longitudinal_frequency_cm-1": 742, "lines": [{"frequency_cm-1": 73, "symmetry": "Bg", "relative_intensity": null, "raman_active": true, "kinetic_energy": "O 69%, Sr 31%"}, {"frequency_cm-1": 79, "symmetry": "Bg", "relative_intensity": null, "raman_active": true, "kinetic_energy": "O 99%"}, {"frequency_cm-1": 103, "symmetry": "Au (∥ b)", "relative_intensity": 35, "raman_active": false, "kinetic_energy": "Sr 58%, O 30%"}, {"frequency_cm-1": 133, "symmetry": "Bu (⊥ b)", "relative_intensity": 20, "raman_active": false, "kinetic_energy": "Sr 68%"}, {"frequency_cm-1": 133, "symmetry": "Ag", "relative_intensity": null, "raman_active": true, "kinetic_energy": "Sr 100%"}, {"frequency_cm-1": 137, "symmetry": "Bg", "relative_intensity": null, "raman_active": true, "kinetic_energy": "Sr 67%, O 33%"}, {"frequency_cm-1": 148, "symmetry": "Ag", "relative_intensity": null, "raman_active": true, "kinetic_energy": "Sr 94%"}, {"frequency_cm-1": 156, "symmetry": "Bu (⊥ b)", "relative_intensity": 7, "raman_active": false, "kinetic_energy": "Sr 67%, Ta 17%"}, {"frequency_cm-1": 195, "symmetry": "Au (∥ b)", "relative_intensity": 23, "raman_active": false, "kinetic_energy": "O 59%, In 31%"}, {"frequency_cm-1": 204, "symmetry": "Bu (⊥ b)", "relative_intensity": 59, "raman_active": false, "kinetic_energy": "In 54%, O 35%"}, {"frequency_cm-1": 217, "symmetry": "Au (∥ b)", "relative_intensity": 16, "raman_active": false, "kinetic_energy": "O 73%, In 18%"}, {"frequency_cm-1": 222, "symmetry": "Bu (⊥ b)", "relative_intensity": 35, "raman_active": false, "kinetic_energy": "In 55%, Ta 27%, O 18%"}, {"frequency_cm-1": 240, "symmetry": "Ag", "relative_intensity": null, "raman_active": true, "kinetic_energy": "O 94%"}, {"frequency_cm-1": 256, "symmetry": "Au (∥ b)", "relative_intensity": 30, "raman_active": false, "kinetic_energy": "Ta 44%, O 34%, In 22%"}, {"frequency_cm-1": 260, "symmetry": "Au (∥ b)", "relative_intensity": 39, "raman_active": false, "kinetic_energy": "O 89%"}, {"frequency_cm-1": 271, "symmetry": "Bu (⊥ b)", "relative_intensity": 60, "raman_active": false, "kinetic_energy": "O 44%, Ta 38%, In 17%"}, {"frequency_cm-1": 280, "symmetry": "Bu (⊥ b)", "relative_intensity": 95, "raman_active": false, "kinetic_energy": "O 68%, Ta 23%"}, {"frequency_cm-1": 323, "symmetry": "Bu (⊥ b)", "relative_intensity": 42, "raman_active": false, "kinetic_energy": "O 91%"}, {"frequency_cm-1": 393, "symmetry": "Bg", "relative_intensity": null, "raman_active": true, "kinetic_energy": "O 99%"}, {"frequency_cm-1": 406, "symmetry": "Ag", "relative_intensity": null, "raman_active": true, "kinetic_energy": "O 100%"}, {"frequency_cm-1": 428, "symmetry": "Ag", "relative_intensity": null, "raman_active": true, "kinetic_energy": "O 100%"}, {"frequency_cm-1": 568, "symmetry": "Ag", "relative_intensity": null, "raman_active": true, "kinetic_energy": "O 100%", "motion": "stretches Ta–O"}, {"frequency_cm-1": 574, "symmetry": "Bg", "relative_intensity": null, "raman_active": true, "kinetic_energy": "O 100%", "motion": "stretches Ta–O"}, {"frequency_cm-1": 579, "symmetry": "Bu (⊥ b)", "relative_intensity": 92, "raman_active": false, "kinetic_energy": "O 98%", "motion": "stretches Ta–O"}, {"frequency_cm-1": 581, "symmetry": "Au (∥ b)", "relative_intensity": 100, "raman_active": false, "kinetic_energy": "O 98%", "motion": "stretches Ta–O"}, {"frequency_cm-1": 607, "symmetry": "Bu (⊥ b)", "relative_intensity": 86, "raman_active": false, "kinetic_energy": "O 98%", "motion": "stretches Ta–O"}, {"frequency_cm-1": 823, "symmetry": "Ag", "relative_intensity": null, "raman_active": true, "kinetic_energy": "O 100%", "motion": "stretches Ta–O"}]}, "ground_state": {"method": "r²SCAN", "program": "dft", "energy_above_hull_meV_per_atom": 0, "magnetic_order": "none"}, "notes_on_the_results": {"notes": ["The second strongest line, at 280 cm⁻¹, is 95% as strong as the strongest, so a small error could make them change places.", "The Born charges, as means over directions and each element's atoms, are 2.51 for Sr, 3.93 for In, 6.49 for Ta and −2.57 for O."]}, "run_times": {"this_property": ["r²SCAN DFPT Γ-point phonons, permittivity and Born charges with their ground state (10 atoms, 4×4×4 k-mesh, 4×4×4 k-mesh for the density and further k-points of its own for the field's response): 16 s on 16 vCPUs (AMD EPYC)."]}}